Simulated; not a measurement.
{"formula": "Na5GeP3", "space_group": "P2_1/c", "property": "orbital make-up of the electronic states", "method": {"name": "r²SCAN, with Löwdin's projections of the states", "program": "our DFT code", "known_error": "In our tests on 61 crystals, our DFT code and VASP agreed within 0.05 eV on a centre and 1 point on a share nine times in ten, but another choice of orbitals often changes a share by 10 to 60% of itself, and typically moves a centre by 0.1 eV, or by 0.3 for an early metal's d and 0.7 for a metal's p."}, "notes": ["Our DFT code projects the states on free atoms' orbitals, made orthogonal by Löwdin's method, and our own script averages over energy, so counts and shares are approximate.", "A shell's centre is the mean energy of the middle 80% of its filled states, over all its element's atoms, and its marks are the means around their 10% and 90% points. Its count includes its share of the bonds, so a formally empty shell has one too.", "Energies are from the valence-band top, and states are counted down to −17 eV. A shell may have gaps between its marks, so its centre is a mean and needn't be a level. Weight in a distant band can pull a mark far out, and the centre too.", "The shares of the highest filled and the lowest empty state are means over any states that are degenerate with them. Those within 0.3 eV can differ, since a flatter band nearby can outweigh that state.", "The rest of the states lies in shells that aren't named, such as most elements' outer s, or in no orbital, as between the atoms. Most metals' empty p shells aren't projected on, so their neighbours' counts and shares take in part of that weight.", "The remaining notes are on the crystal's structure and ground state.", "The gap in r²SCAN is typically 20 to 30% too narrow, by our tests."], "caution": "The crystal's structure or ground state is in some doubt; see the notes after the results.", "structure": {"cell": {"a": 8.023, "b": 7.326, "c": 15.357, "beta": 121.38}, "sites": [["Na", "4e", 0.0607, 0.0053, 0.2418], ["Na", "4e", 0.2519, 0.5323, 0.584], ["Na", "4e", 0.3338, 0.6498, 0.2583], ["Na", "4e", 0.3408, 0.1636, 0.9191], ["Na", "4e", 0.413, 0.0164, 0.5877], ["Ge", "4e", 0.0141, 0.1427, 0.5865], ["P", "4e", 0.0206, 0.1868, 0.4336], ["P", "4e", 0.2632, 0.7376, 0.4191], ["P", "4e", 0.3112, 0.2358, 0.7272]], "relaxed_in": "r²SCAN", "starting_structure": "a calculated one from the Materials Project"}, "values": {"filled_shells": {"Ge 4s": {"electrons_per_atom": 1.3, "centre_eV": -9.2, "lower_mark_eV": -12.2, "upper_mark_eV": -5.6}, "Ge 4p": {"electrons_per_atom": 2.5, "centre_eV": null, "lower_mark_eV": null, "upper_mark_eV": -2.0}, "P 3p": {"electrons_per_atom": 4.4, "centre_eV": -1.46, "lower_mark_eV": -4.1, "upper_mark_eV": -0.2}}, "shares_within_0.3_eV_of_the_valence_band_top_percent": {"P 3p": 95, "the rest": 5}, "shares_within_0.3_eV_of_the_conduction_band_bottom_percent": {"P 3p": 39, "Ge 4s": 22, "Ge 4p": 7, "the rest": 31}, "shares_of_the_highest_filled_state_percent": {"P 3p": 97, "the rest": 3}, "shares_of_the_lowest_empty_state_percent": {"P 3p": 34, "Ge 4s": 21, "Ge 4p": 7, "the rest": 38}}, "ground_state": {"method": "r²SCAN", "program": "our DFT code", "energy_above_hull_meV_per_atom": 0, "magnetic_order": "none"}, "notes_on_the_results": {"notes": ["Part of Ge 4p lies far down, among the s bands, which pull its lower mark down to −9.6 eV, and can pull its centre too, which comes out at −4.76 eV, so neither is given as a value.", "The remaining notes are on the crystal's structure and ground state.", "Learned potentials relaxed some other structures of this formula and put them higher, and DFT didn't calculate them, so one may still be lower."]}, "run_times": {"this_property": ["Our DFT code, r²SCAN single point with density of states (36 atoms, 36 k-points, 280-point k-mesh for the density of states): 90 s on 16 vCPUs (AMD EPYC)."]}}